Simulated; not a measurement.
{"formula": "Na2CuAs", "space_group": "Cmcm", "property": "effective masses", "method": {"name": "r²SCAN without spin–orbit coupling or phonons, as the bare bands' conductivity masses, averaged over each edge's carriers at 300 K", "program": "The DFT code and BoltzTraP2 26.3.1", "known_error": "In our tests against HSE06 with spin–orbit coupling, r²SCAN's mean masses were 8% off for the electrons of 12 semiconductors and 13% off for the holes of nine, which were mostly too light."}, "notes": ["A carrier's mass is the harmonic mean over directions.", "The distance to the next band is the least at one k-point, among the states within 0.1 eV of the edge.", "Coordinates of k are in the reciprocal axes of the conventional cell."], "values": {"electron_mass_mₑ": 0.3, "electron_masses_by_direction_mₑ": {"along c": 0.13, "along b": 0.79, "along a": 1.0}, "electron_density_of_states_mass_mₑ": 0.49, "effective_density_of_conduction_states_at_300_K_per_cm3": 8.6e+18, "conduction_bottom_at": "Γ", "distance_to_the_next_conduction_band_eV": 0.01, "hole_mass_mₑ": 0.68, "hole_masses_by_direction_mₑ": {"along c": 0.38, "along a": 0.92, "along b": 1.4}, "hole_density_of_states_mass_mₑ": 0.96, "effective_density_of_valence_states_at_300_K_per_cm3": 2.4e+19, "valence_top_at": "zone-boundary point k = (1, 0, 0)", "distance_to_the_next_valence_band_eV": 0.11}, "structure": {"cell": {"a": 8.806, "b": 7.154, "c": 5.255}, "sites": [["Na", "8g", 0.1741, 0.3545, 0.25], ["Cu", "4a", 0, 0, 0], ["As", "4c", 0, 0.7324, 0.25]], "relaxed_in": "r²SCAN", "starting_structure": "a calculated one from the Materials Project"}, "ground_state": {"method": "r²SCAN", "program": "dft", "energy_above_hull_meV_per_atom": 0, "magnetic_order": "none"}, "notes_on_the_results": {"notes": ["The remaining notes are on the crystal's structure and ground state.", "At its size, the gap in r²SCAN is typically 20 to 40% too narrow, by our tests, and can be under half the real one."]}, "run_times": {"this_property": ["r²SCAN single point with band energies (8 atoms, 144 k-points, bands at 63 k-points): 14 s on 4 vCPUs (AMD EPYC).", "r²SCAN single point with band energies, 5 runs (8 atoms, 144 k-points): from 7 s (bands at 253 k-points) to 12 s (bands at 320 k-points) on 16 vCPUs (AMD EPYC), summing to 49 s.", "BoltzTraP2, band interpolation and Boltzmann transport (8 atoms, 4 bands, 738 irreducible k-points): 36 s on 4 vCPUs (AMD EPYC).", "Together these used 16 vCPU-minutes."]}}